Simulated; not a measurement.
{"formula": "Ca2LaY", "space_group": "P4mm", "property": "magnetic moments under pressure", "method": {"name": "r²SCAN, from cells of slightly less and more volume with the shape and atoms relaxed, at 0 K", "program": "dft", "known_error": "In our tests of r²SCAN on three strongly magnetic metals, the net moment's fall with pressure was within 12% of the measured one in two of them, but three times too small in YFe₂, and in 29 crystals whose d ln m/d ln V was 1 or more, another meta-GGA found no magnetic order in half, and typically differed by a factor of two in the rest."}, "notes": ["The remaining notes are on the crystal's structure and ground state.", "r²SCAN can give a metal moments that are too large, or that the real one lacks, and can choose the wrong order."], "values": {"log_moment_slope_with_log_volume": 0.79, "hydrostatic_bulk_modulus_GPa": 23.2}, "structure": {"cell": {"a": 3.765, "c": 11.112}, "sites": [["Ca", "1a", 0, 0, 0], ["Ca", "1b", 0.5, 0.5, 0.27], ["La", "1a", 0, 0, 0.5296], ["Y", "1b", 0.5, 0.5, 0.752]], "relaxed_in": "r²SCAN", "starting_structure": "a calculated one from the Alexandria database"}, "ground_state": {"method": "r²SCAN", "program": "dft", "energy_above_hull_meV_per_atom": 47, "magnetic_order": "ferromagnetic"}, "notes_on_the_results": {"notes": ["With 2% less and more volume (steps of 0.02 in ln V), and the shape and atoms relaxed, in the same magnetic order, the pressure changes by +0.48 and −0.45 GPa, which is a bulk modulus of 23.2 GPa. Each 1% of volume changes a by 0.34% and c by 0.33%.", "The integral of the spin density's size, which is 0.51 μB per atom, changes by −1.65% when squeezed and by +1.51% when stretched, so d ln m/d ln V is 0.79. The net moment changes by −0.001 and +0.002 μB per formula unit."]}, "run_times": {"this_property": ["r²SCAN relaxation in a fixed cell, 7 runs (4 atoms, 1,296 k-points, spin-polarised): from 28 s (1 step) to 97 s (3 steps) on 16 vCPUs, summing to 5.3 min."]}}